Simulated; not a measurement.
{"formula": "Nb3.667V1.333Se4", "space_group": "I4/m", "property": "random alloy", "of": {"alloy": "(Nb1-xVx)5Se4", "x": 0.267}, "method": {"name": "r²SCAN on a special quasirandom cell of 54 atoms, at 0 K and without the entropy of mixing", "program": "The DFT code, and icet 4.0 for the arrangement", "known_error": "We have no test on such alloys, and in our tests on eight alloys of two metals, the mixing energy missed the measured or fitted one by 17 meV per atom on average, and by 48 in Cu–Au."}, "notes": ["In our tests on metals, r²SCAN made strong magnets' moments 14% too large on average, and gave moments to many that have no magnetic order, which can also shift a mixing energy.", "Without a U, r²SCAN's gap in a compound with moments on an open d shell can be several times too narrow, or missing.", "V is spread evenly over 2 kinds of site, though real atoms may prefer one.", "The formation energy is relative to bcc Nb, bcc V and trigonal Se."], "caution": "Some of these results are doubtful; see the notes after them.", "values": {"mixing_energy_meV_per_atom": 37.3, "interaction_parameter_eV_per_shared_site": 0.343, "formation_energy_eV_per_atom": -0.783, "net_spin_moment_μB_per_atom": 0.0, "mean_sizes_of_spin_moments_in_atomic_spheres_μB": {"Nb": 0.09, "V": 1.41}, "density_g_per_cm3": 7.13, "volume_Å3_per_atom": 18.74, "volume_above_vegards_law_percent": -0.5}, "structure": {"cell": {"a": 9.787, "c": 3.521}, "sites": [[{"Nb": 0.733, "V": 0.267}, "2a", 0, 0, 0], [{"Nb": 0.733, "V": 0.267}, "8h", 0.3101, 0.3793, 0], ["Se", "8h", 0.0619, 0.2789, 0]], "relaxed_in": "r²SCAN", "starting_structure": "one between the relaxed Nb5Se4 and V5Se4, both begun in the structure of Nb5Se4, which is a calculated one from the Materials Project"}, "ground_state": {"method": "r²SCAN", "program": "dft", "energy_above_hull_meV_per_atom": 73}, "notes_on_the_results": {"notes": ["Those differ slightly, which adds to the error of any difference between the runs, and can by itself fail a check.", "V5Se4 relaxes far from this structure, into space group C2/m, and the mixing energy and Vegard's law are taken from that form.", "Among measured and predicted phases the hull is of Nb2Se (C2/m), VSe (P6_3/mmc) and Nb3Se4 (P6_3/m), and lies 36 meV per atom below those end members.", "The mixing energy takes the end members on the cell's own k-points, and would be 37.0 meV per atom with them on their usual meshes. In our tests on small cells of metals, the k-points left errors of up to 4 meV per atom in the mixing energy.", "The cell's spins were started in the antiferromagnetic order that was found for V5Se4. No other start was tried, so a lower state may exist, and a real alloy's spins may be disordered. The mixing energy is taken from each end member's own lowest state, which for Nb5Se4 has no moments.", "The structure is the supercell's average, in Nb5Se4's symmetry, and the atoms lie up to 0.21 Å from its sites. A learned potential took the relaxation's first steps, and DFT finished it."]}, "run_times": {"this_property": ["r²SCAN single point, 12 runs: from 7 s (9 atoms, 81 k-points, spin-polarised) to 3.0 min (18 atoms, 96 k-points, spin-polarised, light settings) on 4 vCPUs, summing to 6.9 min.", "r²SCAN relaxation (9 atoms, 324 k-points, 6 steps): 16 s on 4 vCPUs (Intel Xeon 6975P-C).", "r²SCAN single point with band energies (9 atoms, 324 k-points, bands at 180 k-points): 20 s on 4 vCPUs (AMD EPYC 9R45).", "The learned potential PET-OMat, first guess at the structure, which DFT may not use (9 atoms): 9 s on 4 vCPUs (AMD EPYC).", "r²SCAN single point, 5 runs (9 atoms, spin-polarised): from 40 s (81 k-points) to 4.2 min (180 k-points, light settings) on 4 vCPUs (Intel Xeon), summing to 8.9 min.", "r²SCAN relaxation, 12 runs (spin-polarised): from 15 s (9 atoms, 240 k-points, 2 steps) to 8.7 min (54 atoms, 36 k-points, 4 steps) on 16 vCPUs, summing to 15 min.", "r²SCAN single point, 12 runs (9 atoms): from 12 s (180 k-points, light settings) to 95 s (192 k-points, spin-polarised, light settings) on 4 vCPUs (Intel Xeon), summing to 7.3 min.", "r²SCAN single point, 22 runs (spin-polarised): from 6 s (18 atoms, 90 k-points, light settings) to 13 min (54 atoms, 96 k-points) on 16 vCPUs, summing to 21 min.", "r²SCAN single point with band energies, 2 runs (18 atoms, 324 k-points, spin-polarised): 70 s (bands at 30 k-points) and 73 s (bands at 205 k-points) on 16 vCPUs (Intel Xeon).", "The learned potential PET-OMat, relaxations of the shaken end members, with the choice of their supercell (54 atoms): 22 s on 4 vCPUs (AMD EPYC).", "icet and the learned potential PET-OMat, search for a special quasirandom structure, and its relaxation to start DFT from (54 atoms): 30 s on 4 vCPUs (AMD EPYC).", "r²SCAN relaxation, unconverged (54 atoms, 36 k-points, spin-polarised, 6 steps): 14 min on 16 vCPUs (AMD EPYC).", "Together these used 16 vCPU-hours.", "Its runs, timed or not, include those on its pure end members."]}}